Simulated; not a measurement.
{"formula": "HfCoGe2", "space_group": "P4/nmm", "property": "magnetic ground state among collinear orders", "method": {"name": "r²SCAN", "program": "dft", "known_error": "On metals of V to Ni other than oxides and halides in our tests, it told rightly whether a magnet has a net moment or is an antiferromagnet in 82 of 96, made strong magnets' net moments 14% too large on average, and gave moments to 13 of 22 that have no magnetic order. Its competing phases and elements may have used any of our builds. Put on one zero, their energies agreed within 0.13 meV per atom in nine of ten, but about one magnetic run in fifty ended in another state."}, "notes": ["The moments are spins alone, and a site's is that within a sphere whose radius is about 0.4 of its atom's shortest bond.", "The values with spin–orbit coupling rest on a further run, with no atom moved and the spins started along c. All the others leave it out.", "r²SCAN puts the magnetic metals Cr, Fe and Co too low in energy beside many of their compounds, so one that has been made can seem unstable, most of all where that element is among its competing phases.", "Plain r²SCAN's moments in the antiferromagnetic metals that we tested were about right where the measured ones are large, but 1 to 2 μB too high where those are about 2 μB or less. Plain r²SCAN also gives moments, small or large, to many metals that have no magnetic order."], "caution": "Some of these results are doubtful; see the notes after them.", "structure": {"origin_choice": 2, "cell": {"a": 3.821, "c": 8.645}, "sites": [["Hf", "2c", 0.25, 0.25, 0.2483], ["Co", "2a", 0.75, 0.25, 0], ["Ge", "2b", 0.75, 0.25, 0.5], ["Ge", "2c", 0.25, 0.25, 0.8423]], "relaxed_in": "r²SCAN", "starting_structure": "a calculated one from the Alexandria database"}, "values": {"magnetic_order": "antiferromagnetic", "kind_of_order_is_decided_in_this_method": true, "net_moment_μB_per_formula_unit": 0.0, "site_moments_μB": {"Co": [0.9, -0.9]}, "with_spin_orbit": {"sizes_of_spin_moments_μB": {"Co": 0.9}}, "without_it_on_the_same_k_points": {"sizes_of_spin_moments_μB": {"Co": 0.9}}, "list_of_orders": [{"order": "spins opposed in all of the Co–Co pairs at 2.67 Å, none at 3.78 Å and all at 8.76 Å (0.7 μB on Co)", "energy_meV_per_magnetic_atom": -6.0}, {"order": "spins opposed in all of the Co–Co pairs at 2.67 Å, none at 3.78 Å and none at 8.76 Å (0.6 μB on Co)", "energy_meV_per_magnetic_atom": -5.0}, {"order": "the ground state's order (spins opposed in half of the Co–Co pairs at 2.67 Å, all at 3.78 Å and none at 8.76 Å)", "energy_meV_per_magnetic_atom": -4.8}, {"order": "spins opposed in all of the Co–Co pairs at 2.67 Å, none at 3.78 Å and half at 8.76 Å (0.6 μB on Co)", "energy_meV_per_magnetic_atom": -3.6}, {"order": "no moments", "energy_meV_per_magnetic_atom": 0}]}, "ground_state": {"method": "r²SCAN", "program": "dft", "energy_above_hull_meV_per_atom": 38}, "notes_on_the_results": {"notes": ["By their coarse meshes of k-points, the list's energies can be several meV off.", "Spins are opposed in half of the Co–Co pairs at 2.70 Å and in all at 3.82 Å. The spins form alternating (110) layers, 2.7 Å apart. DFT often gives a metal weak moments that the real one lacks, so this one's may not be real.", "This is the lowest state found from 11 collinear starts. The list's distances and energies, per Co, are from rougher runs with fewer k-points, on the structure relaxed from parallel spins. With the two compared states relaxed and with the full k-points, this state lies 11.2 meV per Co below the state without moments. The order that is lowest in the list ends 7.0 meV per Co above this one. The list leaves out further states, from −1.3 up.", "In its magnetic order, a distortion strains the crystal by up to 0.5%, which is averaged out in the structure that is given."]}}